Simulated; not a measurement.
{"formula": "RbPb2BiO4", "space_group": "C2", "property": "Bader charges", "method": {"name": "r²SCAN, with Bader's analysis of the density", "program": "our DFT code", "known_error": "In our tests on over 100 crystals, our DFT code's and VASP's mean charges of an element differed by 0.01 e in the median, and by about 0.3 e at most, in perchlorates, where our DFT code's match a calculation with all the electrons."}, "notes": ["Sites are numbered by element in the order of the structure's list, and are given only where an element's atoms differ by 0.05 e or more.", "A Bader charge is not an oxidation state: in a salt it's usually smaller, and in an alloy it also counts how the atoms share the space.", "Our own script averages the atoms' charges, and gives any maximum of the density on a bond between two like atoms of a non-metal or metalloid to those atoms.", "The values leave out spin–orbit coupling."], "structure": {"cell": {"a": 9.943, "b": 12.243, "c": 7.415, "beta": 131.96}, "sites": [["Rb", "4c", 0.0143, 0, 0.2593], ["Pb", "4c", 0.0133, 0.5491, 0.7569], ["Pb", "4c", 0.2413, 0.2585, 0.2913], ["Bi", "4c", 0.2331, 0.2494, 0.7507], ["O", "4c", 0.0523, 0.2287, 0.3678], ["O", "4c", 0.0616, 0.7345, 0.3019], ["O", "4c", 0.2178, 0.587, 0.1691], ["O", "4c", 0.2321, 0.5899, 0.7489]], "relaxed_in": "r²SCAN", "starting_structure": "a calculated one from the Alexandria database"}, "values": {"mean_charges_e": {"Rb": 0.84, "Pb": 1.21, "Bi": 1.74, "O": -1.25}, "charges_of_unlike_sites_e": {"Pb1": 1.26, "Pb2": 1.17}, "mean_basin_volumes_Å3": {"Rb": 26.0, "Pb": 27.5, "Bi": 24.4, "O": 15.6}}, "ground_state": {"method": "r²SCAN", "program": "our DFT code", "energy_above_hull_meV_per_atom": 33, "magnetic_order": "none"}, "notes_on_the_results": {"notes": ["The remaining notes are on the crystal's structure and ground state.", "Without spin–orbit coupling, a wide gap in r²SCAN of an oxide of Bi is typically within about 10% of the measured edge of absorption."]}, "run_times": {"this_property": ["Our DFT code, r²SCAN single point with Bader charges (16 atoms, 5×5×5 k-mesh): 19 s on 16 vCPUs (Intel Xeon)."]}}